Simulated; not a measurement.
{"formula": "Ru(CO)6(BF4)2", "space_group": "I4/m", "property": "electric field gradients and quadrupole couplings", "method": {"name": "r²SCAN+rVV10", "program": "dft", "known_error": "In our tests on 74 crystals, 83 quadrupole couplings of various elements lay typically 10% from the measured ones, and within 25% four times in five, though small ones can be far off."}, "notes": ["The gradients are for atoms at rest. Vzz is the tensor's principal value of largest size. A coupling is the size of eQVzz/h, for the isotope's tabulated quadrupole moment Q (Stone, IAEA, INDC(NDS)-0833, 2021). A site's number counts its element's sites in the structure's order.", "The remaining notes are on the crystal's structure and ground state.", "In a crystal of molecules, the gap in r²SCAN+rVV10 was typically 35 to 45% narrower than by G₀W₀ in our tests."], "structure": {"cell": {"a": 7.291, "c": 10.818}, "sites": [["Ru", "2a", 0, 0, 0], ["B", "4d", 0, 0.5, 0.25], ["C", "4e", 0, 0, 0.1855], ["C", "8h", 0.1502, 0.2299, 0], ["O", "4e", 0, 0, 0.2892], ["O", "8h", 0.2354, 0.358, 0], ["F", "16i", 0.0851, 0.6322, 0.1755]], "relaxed_in": "r²SCAN+rVV10", "starting_structure": "a calculated one from the Materials Cloud three-dimensional crystals database, as copied in the data set Massive Atomic Diversity"}, "values": {"sites": {"Ru": {"Vzz_1e21_V_per_m2": 0.43, "asymmetry": 0.0, "isotope": "101Ru", "quadrupole_coupling_size_MHz": 4.74, "highest_NQR_line_MHz": 1.42}, "B": {"Vzz_1e21_V_per_m2": 0.009, "asymmetry": 0.0, "Vzz_axis": "along c", "isotope": "11B", "quadrupole_coupling_size_MHz": 0.0086, "highest_NQR_line_MHz": 0.0043}, "C1": {"Vzz_1e21_V_per_m2": -7.22, "asymmetry": 0.0}, "C2": {"Vzz_1e21_V_per_m2": -7.22, "asymmetry": 0.0}, "O1": {"Vzz_1e21_V_per_m2": -4.08, "asymmetry": 0.0, "isotope": "17O", "quadrupole_coupling_size_MHz": 2.52, "highest_NQR_line_MHz": 0.757}, "O2": {"Vzz_1e21_V_per_m2": -4.08, "asymmetry": 0.04, "isotope": "17O", "quadrupole_coupling_size_MHz": 2.53, "highest_NQR_line_MHz": 0.758}, "F": {"Vzz_1e21_V_per_m2": 14.3, "asymmetry": 0.03}}}, "ground_state": {"method": "r²SCAN+rVV10", "program": "dft", "energy_above_hull_meV_per_atom": 47, "magnetic_order": "none"}, "notes_on_the_results": {"notes": ["By Löwdin's projections, B's p orbital along the axis of Vzz holds 0.52 electrons, and the two across it 0.51 each on average. These counts move charge from anions to cations, so they compare only between sites with like neighbours, and to about 0.03 electron. In our tests an imbalance of under 0.2 electron followed the gradient poorly."]}, "run_times": {"this_property": ["r²SCAN+rVV10 single point with electric field gradients (23 atoms, 5×5×5 k-mesh): 18 s on 16 vCPUs (Intel Xeon).", "r²SCAN+rVV10 single point (23 atoms, 5×5×5 k-mesh): 7 s on 16 vCPUs (AMD EPYC).", "Together these used 6.7 vCPU-minutes."]}}